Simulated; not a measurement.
{"formula": "BiMnVO5", "space_group": "P-1", "property": "surface energy and band edges", "of": {"face": "(1 1 3)", "termination": "Bi0.5O (out of BiMnVO5), with half a plane of BiMnVO5 at 1.35 Å, Bi0.5MnVO4 (out of BiMnVO5) at 2.87 Å and BiMnVO5 at 4.32 Å beneath it as cut"}, "method": {"name": "r²SCAN+U (U = 1.7 eV on Mn and 1 eV on V) on a slab, with HSE06 for the band edges that are marked so", "program": "dft", "known_error": "Magnets with a gap are untested, and on ten faces of other crystals ionisation energies were on average 0.8 eV too low in r²SCAN and 0.4 eV off in HSE06, and up to 1.7 and 1.1 too low. No slab in those tests had a U."}, "notes": ["The slab was started in the crystal's magnetic order, and no other was tried at the face.", "The moments are sizes, for each element's outermost atoms, however deep those lie. Each is within a sphere whose radius is about 0.4 of its atom's shortest bond, so a change in that bond at the face changes the value by that alone.", "The cut isn't flat, but goes round some atoms.", "The cut breaks 7.9 Bi–O (2.32 to 2.37 Å) and 6.5 Mn–O (2.14 to 2.30 Å) bonds per nm², for the two new faces together.", "With a U, the d or f electrons at a face may have several states, and no other was sought.", "The slab is bare and stoichiometric. A learned potential (PET-OMat) chose its cut and starting positions, from which r²SCAN+U relaxed it, with its middle held. A reconstruction may have been missed.", "The remaining notes are on the crystal's structure and ground state.", "In our tests on oxides, the gap in r²SCAN with a U missed measured ones by 0.5 eV on average, and was about as often too wide as too narrow.", "r²SCAN+U can choose the wrong magnetic order, or give one to a crystal that really has none."], "structure": {"cell": {"a": 5.371, "b": 6.926, "c": 7.005, "alpha": 109.93, "beta": 107.81, "gamma": 96.54}, "sites": [["Bi", "2i", 0.0987, 0.2582, 0.0351], ["Mn", "2i", 0.3275, 0.868, 0.7252], ["V", "2i", 0.341, 0.3195, 0.6152], ["O", "2i", 0.0916, 0.2828, 0.3714], ["O", "2i", 0.2229, 0.1602, 0.7293], ["O", "2i", 0.2636, 0.9994, 0.0506], ["O", "2i", 0.3818, 0.7438, 0.4253], ["O", "2i", 0.4311, 0.5851, 0.7892]], "relaxed_in": "r²SCAN+U (U = 1.7 eV on Mn and 1 eV on V)", "starting_structure": "a calculated one from the Materials Project", "slab": {"atoms": 192, "thickness_A": 17.8, "surface_cell": {"a": 9.23, "b": 16.57, "gamma": 86.7}}}, "values": {"surface_energy_J_per_m2": 0.72, "ionisation_energy_eV": 5.65, "electron_affinity_eV": 3.52, "ionisation_energy_hse06_eV": 6.21, "electron_affinity_hse06_eV": 3.12, "gap_at_face_eV": 2.14, "tensile_surface_stress_averaged_over_directions_N_per_m": 0.6, "outer_atoms_move_out_from_slab_middle_A": {"O": {"least": -0.3, "greatest": -0.03}, "Bi": -0.69}, "moment_within_spheres_of_topmost_atoms_μB": {"Mn": 4.12}, "their_moment_within_spheres_in_the_crystal_μB": {"Mn": 4.16}}, "ground_state": {"method": "r²SCAN+U", "program": "dft", "energy_above_hull_meV_per_atom": 0, "magnetic_order": "antiferromagnetic"}, "notes_on_the_results": {"notes": ["The values leave out spin–orbit coupling, which takes the crystal's gap from 2.14 to 2.09 eV, and can move both band edges."]}, "run_times": {"this_property": ["The learned potential PET-OMat, first guess at the structure, which DFT may not use (32 atoms): 16 s on 4 vCPUs (AMD EPYC).", "The learned potential PET-OMat, screening and relaxations of candidate slabs, 5 runs: from 12 s (at most 96 atoms) to 8.6 min (at most 200 atoms, 7 faces) on 16 vCPUs (Intel Xeon), summing to 20 min.", "r²SCAN+U relaxation in a fixed cell, 6 runs (spin-polarised, cell with vacuum): from 92 s (64 atoms, 6 k-points, 7 steps) to 6.7 min (192 atoms, 2 k-points, 8 steps) on 16 vCPUs (AMD EPYC), summing to 22 min.", "r²SCAN+U single point, 12 runs (spin-polarised): from 13 s (32 atoms, 24 k-points) to 6.4 min (192 atoms, 6 k-points, cell with vacuum) on 16 vCPUs (AMD EPYC), summing to 21 min.", "r²SCAN+U single point with band energies, 4 runs (spin-polarised): from 10 s (32 atoms, 18 k-points, bands at 1 k-point) to 15 min (192 atoms, 6 k-points, bands at 14 k-points, cell with vacuum) on 16 vCPUs (AMD EPYC), summing to 27 min.", "HSE06 single point with band energies (32 atoms, 18 k-points, bands at 1 k-point, spin-polarised): 1.7 min on 16 vCPUs (AMD EPYC).", "HSE06 single point, 3 runs (spin-polarised, cell with vacuum): from 69 min (64 atoms, 4 k-points) to 3.9 h (128 atoms, 2 k-points) on 32 vCPUs, summing to 7.7 h.", "Together these used 272 vCPU-hours.", "These runs were for 3 cuts of its faces together."]}}